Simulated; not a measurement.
{"material": "amorphous SiO₂/largely crystalline HfO₂ with an oxide layer of 75% Ge and 25% Mg", "family": "dipole layers between amorphous silica and largely crystalline hafnia", "design": {"dopant": "Mg", "codopant": "Ge", "share": 75}, "added_cations_1e14_per_cm2": {"Ge": 5.44, "Mg": 1.81}, "method": "Learned potentials made this structure. NEP89 quenched the two films, and PET-MAD relaxed them, and then, with every mass set to 25 u, melted the middle of the stack at 5000 K, held it at 3200 K for 4.5 ps, cooled it to 1400 K in 9 ps and then to 100 K, and relaxed it. r²SCAN at 500 eV (PAW, Γ point, dipole correction) then relaxed it for up to 12 steps, towards 0.12 eV/Å. Atoms tagged 0 stayed where the potentials put them, and those tagged 2 moved as one body. The undoped stacks' and crystalline oxides' values were calculated beforehand in the DFT code, with the same PAW files. A threshold shift is the vacuum step of a blank, which is the same stack with a layer of HfO₂, less this stack's.", "check_against_measurements": "This method missed its check: for six elements, differences between mean shifts were 0.32 V off, where 0.25 was allowed and predicting no change gives 0.44. That supports a large change's direction, and not its size. The other quantities are unchecked. No measured shift was compared for Ge.", "limits": "There is no silicon channel, gate metal or fixed charge, and the layer was put at the interface by hand. The potentials have no explicit long-range electrostatics. PET-MAD's energies favour large dipoles more than r²SCAN's do, so it probably exaggerates differences between layers. The slab's free faces can set its gap. The melt's height is fixed by an assumed volume for each oxide, which the added thickness mostly repeats.", "note": "This is one small glass. Its step scatters from glass to glass by 0.6 to 1.2 V, depending on the layer, so only the mean of many is a prediction. A state's shares are as the DFT code divides it among the atoms, and another division would give other shares.", "zero_of_the_shifts": "The blank only adds HfO₂ to HfO₂, which should shift nothing, yet its vacuum step lies 0.26 ± 0.05 V from that of the stack with no layer, for an unknown cause. So the zero of these shifts is unsure by about that much, and those from the blank were mostly more negative than the measured ones. This layer's mean shift is negative from the blank and positive from the stack with no layer, so the calculation doesn't show which way it moves a threshold.", "threshold_shift_of_all_cells_V": {"mean": -0.193, "standard_error": 0.07, "cells": 127, "mean_from_the_stack_with_no_layer": 0.063}, "r2SCAN": {"vacuum_step_hafnia_less_silica_eV": -1.785, "slab_gap_eV": 3.909, "highest_filled_state_shares": {"O": 0.95, "Si": 0.04, "Hf": 0.0, "Ge": 0.0, "Mg": 0.0}, "lowest_empty_state_shares": {"O": 0.57, "Si": 0.04, "Hf": 0.08, "Ge": 0.3, "Mg": 0.02}, "threshold_shift_V": 0.261, "largest_force_left_eV_per_angstrom": 0.297, "dopants": {"Ge": {"effective_coordination_number": 4.03, "oxygen_bond_angstrom": 1.77, "share_of_its_oxygens_on_Si": 0.3, "share_of_its_oxygens_on_Hf": 0.5}, "Mg": {"effective_coordination_number": 3.7, "oxygen_bond_angstrom": 1.998, "share_of_its_oxygens_on_Si": 0.44, "share_of_its_oxygens_on_Hf": 0.33}}, "Si_O_Si_bridges": 43, "oxygens_on_one_Si": 11, "O_O_bonds": 0}, "structure_from_the_learned_potentials": {"cell_angstrom": [10.5, 10.5, 29.0], "elements": "O Si Si O O O Si O O O O Si O Si Si O Si Si O O O Si Si O O O O O O O O O Si O O O Si Si O O O Si O O O O Si O Si O Si O O O O Si O O Si Si O O Si Si O O Si O Si O O O Hf O O Hf O O Hf O O O Hf Hf Hf O O Hf O O Hf O O Hf O O O Hf O O O O O O Hf Hf O O O O O O O O O O O Hf Hf O O O O O O Hf Hf O O Hf O O Hf Hf Hf O O O O Hf O Hf Hf Hf O O O O Ge O Ge O Mg Ge O O O O O Ge O O Ge Ge O Mg", "tags": "1101111001111010111110111011011110010100000000110000011001111100100100001221221122211221221112221111111221112112122212211121221222112222211112211111111111111111111111", "positions_angstrom": [[1.528, 2.486, 9.543], [1.38, 7.746, 9.343], [0.545, 3.571, 8.912], [6.074, 1.878, 14.799], [10.442, 4.465, 10.105], [6.211, 5.583, 12.082], [4.007, 0.95, 11.647], [4.433, 6.752, 5.325], [5.133, 9.379, 5.821], [9.194, 9.185, 10.648], [4.842, 5.474, 9.549], [9.711, 5.869, 10.539], [5.082, 9.306, 15.441], [8.955, 9.348, 6.961], [5.172, 8.763, 11.811], [5.259, 4.156, 5.381], [10.394, 8.536, 11.522], [5.908, 8.236, 14.576], [10.467, 9.209, 12.972], [4.922, 1.132, 10.32], [10.121, 6.92, 11.847], [8.358, 6.497, 8.215], [0.03, 9.322, 14.577], [4.483, 2.122, 12.665], [2.409, 0.945, 11.373], [4.256, 7.725, 7.762], [8.356, 6.387, 9.84], [1.893, 6.916, 18.339], [6.817, 6.023, 8.138], [4.246, 10.001, 12.295], [4.99, 6.79, 14.348], [6.265, 8.627, 13.026], [5.946, 0.127, 9.552], [9.848, 2.943, 7.937], [9.446, 10.3, 8.175], [4.286, 7.402, 11.799], [4.066, 5.213, 5.759], [1.108, 1.793, 10.942], [5.896, 3.523, 7.791], [5.955, 1.586, 5.865], [10.474, 4.151, 5.648], [6.244, 3.152, 6.245], [1.408, 8.662, 7.998], [2.59, 8.597, 5.758], [10.284, 9.016, 6.036], [8.441, 7.936, 7.535], [7.218, 4.398, 11.611], [10.192, 1.033, 10.563], [6.064, 0.06, 6.479], [7.864, 3.404, 6.058], [1.165, 8.214, 6.465], [2.559, 4.74, 5.311], [1.379, 4.453, 7.814], [7.529, 0.539, 9.749], [0.959, 2.907, 12.135], [1.242, 4.994, 6.262], [0.971, 6.608, 6.294], [2.615, 6.725, 9.449], [5.653, 2.832, 13.545], [9.1, 0.061, 9.759], [5.768, 9.174, 10.338], [6.946, 4.015, 10.067], [9.262, 3.897, 6.723], [3.867, 6.323, 8.552], [1.284, 8.675, 10.689], [5.434, 0.229, 7.979], [4.122, 8.143, 6.164], [0.082, 6.819, 9.372], [6.134, 4.733, 8.852], [9.126, 5.378, 7.365], [7.634, 10.082, 6.322], [3.843, 5.244, 7.358], [4.815, 5.366, 15.892], [5.568, 7.625, 21.872], [5.567, 10.348, 21.679], [2.082, 8.463, 19.702], [9.068, 7.625, 21.871], [7.32, 5.139, 23.634], [8.758, 9.131, 19.833], [0.114, 1.25, 20.059], [9.07, 10.348, 21.679], [0.317, 2.698, 23.684], [9.068, 3.846, 23.26], [8.959, 5.646, 19.372], [8.95, 1.824, 18.897], [3.817, 5.139, 23.634], [9.066, 2.374, 21.871], [1.523, 6.744, 16.388], [3.817, 7.947, 23.686], [7.318, 2.697, 23.689], [8.426, 8.449, 16.813], [5.682, 3.697, 16.926], [5.117, 4.256, 14.136], [9.069, 9.095, 23.262], [0.319, 7.947, 23.685], [0.319, 10.39, 23.636], [7.913, 1.819, 16.985], [1.667, 1.488, 18.792], [4.105, 4.539, 18.988], [9.191, 9.952, 18.052], [7.558, 0.486, 19.95], [5.271, 6.684, 17.257], [9.184, 6.989, 17.881], [0.317, 5.14, 23.634], [2.069, 3.845, 23.26], [3.729, 9.791, 16.892], [4.567, 9.179, 18.768], [0.334, 5.945, 20.087], [7.318, 10.388, 23.636], [9.166, 9.849, 15.291], [3.716, 6.941, 20.08], [9.07, 5.099, 21.676], [2.658, 8.367, 16.19], [2.069, 10.348, 21.679], [5.569, 5.099, 21.678], [5.569, 2.374, 21.873], [6.361, 2.454, 19.21], [5.569, 3.846, 23.261], [7.318, 6.51, 22.16], [2.658, 1.225, 16.687], [6.759, 5.352, 19.061], [0.047, 1.662, 17.619], [2.069, 2.374, 21.871], [8.989, 3.744, 18.984], [3.818, 2.698, 23.686], [3.818, 1.259, 22.162], [5.701, 7.332, 19.035], [7.319, 7.947, 23.688], [2.067, 5.099, 21.677], [2.068, 9.095, 23.261], [7.247, 7.768, 15.338], [3.772, 1.247, 19.966], [0.317, 6.509, 22.159], [5.569, 9.096, 23.262], [0.317, 1.259, 22.161], [2.068, 7.626, 21.869], [3.818, 10.389, 23.637], [8.712, 4.764, 14.902], [7.591, 7.282, 20.119], [2.246, 5.182, 19.532], [2.162, 9.967, 18.462], [7.317, 1.26, 22.162], [3.818, 6.51, 22.16], [5.489, 0.495, 19.409], [0.02, 2.432, 15.194], [1.149, 0.005, 14.829], [2.934, 5.466, 15.851], [0.713, 4.913, 14.008], [5.712, 3.996, 18.81], [6.925, 3.11, 12.572], [6.257, 2.035, 16.522], [0.14, 7.822, 15.242], [9.439, 5.804, 13.419], [1.941, 3.908, 13.203], [3.108, 5.018, 12.499], [8.741, 4.947, 11.809], [1.722, 3.428, 19.005], [0.408, 5.013, 16.788], [2.585, 2.766, 14.397], [4.631, 5.928, 12.721], [0.187, 8.659, 20.043], [7.026, 8.72, 18.248], [10.222, 4.205, 15.447], [1.645, 1.625, 15.324], [5.294, 0.831, 17.367], [9.442, 1.011, 16.169]]}, "structure_after_r2SCAN": {"cell_angstrom": [10.5, 10.5, 29.0], "elements": "O Si Si O O O Si O O O O Si O Si Si O Si Si O O O Si Si O O O O O O O O O Si O O O Si Si O O O Si O O O O Si O Si O Si O O O O Si O O Si Si O O Si Si O O Si O Si O O O Hf O O Hf O O Hf O O O Hf Hf Hf O O Hf O O Hf O O Hf O O O Hf O O O O O O Hf Hf O O O O O O O O O O O Hf Hf O O O O O O Hf Hf O O Hf O O Hf Hf Hf O O O O Hf O Hf Hf Hf O O O O Ge O Ge O Mg Ge O O O O O Ge O O Ge Ge O Mg", "tags": "1101111001111010111110111011011110010100000000110000011001111100100100001221221122211221221112221111111221112112122212211121221222112222211112211111111111111111111111", "positions_angstrom": [[1.523, 2.512, 9.592], [1.38, 7.719, 9.316], [0.545, 3.571, 8.912], [6.358, 1.602, 14.572], [10.398, 4.45, 10.108], [6.144, 5.41, 12.027], [3.955, 0.83, 11.637], [4.433, 6.752, 5.325], [5.133, 9.379, 5.821], [9.223, 9.194, 10.624], [4.84, 5.464, 9.551], [9.692, 5.858, 10.565], [5.382, 8.969, 15.297], [8.955, 9.348, 6.961], [5.137, 8.646, 11.677], [5.259, 4.156, 5.381], [10.432, 8.517, 11.459], [6.105, 7.915, 14.342], [10.619, 9.216, 12.875], [4.882, 1.052, 10.323], [10.09, 6.934, 11.854], [8.358, 6.497, 8.215], [0.034, 9.318, 14.459], [4.485, 1.929, 12.697], [2.358, 0.918, 11.398], [4.256, 7.725, 7.762], [8.354, 6.395, 9.842], [2.193, 6.708, 18.008], [6.817, 6.023, 8.138], [4.196, 9.845, 12.216], [5.072, 6.551, 14.214], [6.296, 8.408, 12.798], [5.93, 0.094, 9.537], [9.848, 2.943, 7.937], [9.446, 10.3, 8.175], [4.226, 7.298, 11.673], [4.066, 5.213, 5.759], [1.082, 1.821, 10.99], [5.896, 3.523, 7.791], [5.955, 1.586, 5.865], [10.474, 4.151, 5.648], [6.244, 3.152, 6.245], [1.408, 8.662, 7.998], [2.59, 8.597, 5.758], [10.284, 9.016, 6.036], [8.441, 7.936, 7.535], [7.241, 4.312, 11.565], [10.156, 1.074, 10.576], [6.064, 0.06, 6.479], [7.864, 3.404, 6.058], [1.165, 8.214, 6.465], [2.559, 4.74, 5.311], [1.379, 4.453, 7.814], [7.509, 0.506, 9.764], [0.953, 2.936, 12.192], [1.242, 4.994, 6.262], [0.971, 6.608, 6.294], [2.599, 6.684, 9.426], [5.76, 2.603, 13.431], [9.096, 0.074, 9.757], [5.733, 9.103, 10.228], [7.015, 4.002, 10.001], [9.262, 3.897, 6.723], [3.867, 6.323, 8.552], [1.326, 8.65, 10.65], [5.434, 0.229, 7.979], [4.122, 8.143, 6.164], [0.075, 6.808, 9.39], [6.134, 4.733, 8.852], [9.126, 5.378, 7.365], [7.634, 10.082, 6.322], [3.843, 5.244, 7.358], [4.925, 5.056, 15.748], [5.945, 7.178, 21.459], [5.944, 9.901, 21.266], [2.534, 8.204, 19.384], [9.445, 7.177, 21.458], [7.697, 4.691, 23.221], [9.2, 8.659, 19.439], [0.575, 0.925, 19.624], [9.447, 9.901, 21.266], [0.694, 2.251, 23.271], [9.445, 3.398, 22.848], [9.391, 5.242, 18.736], [9.381, 1.369, 18.511], [4.194, 4.692, 23.221], [9.443, 1.927, 21.458], [1.649, 6.629, 16.106], [4.194, 7.5, 23.273], [7.694, 2.25, 23.276], [8.536, 8.396, 16.491], [5.87, 3.398, 16.729], [5.23, 3.956, 14.11], [9.446, 8.648, 22.849], [0.696, 7.5, 23.272], [0.696, 9.942, 23.223], [8.129, 1.548, 16.731], [2.274, 1.188, 18.572], [4.452, 4.192, 18.83], [9.481, 9.774, 17.732], [7.951, 0.178, 19.606], [5.649, 6.384, 16.985], [9.376, 7.119, 17.725], [0.694, 4.692, 23.221], [2.446, 3.398, 22.847], [3.899, 9.537, 16.582], [4.688, 8.809, 18.483], [0.644, 5.545, 19.668], [7.695, 9.94, 23.223], [9.047, 9.793, 14.958], [4.086, 6.588, 19.694], [9.447, 4.651, 21.263], [2.771, 8.181, 15.725], [2.446, 9.9, 21.266], [5.946, 4.652, 21.265], [5.946, 1.927, 21.46], [6.604, 2.06, 18.9], [5.946, 3.398, 22.848], [7.694, 6.063, 21.747], [3.028, 0.984, 16.475], [7.153, 4.997, 18.73], [0.533, 1.385, 17.078], [2.446, 1.926, 21.458], [9.338, 3.306, 18.553], [4.195, 2.251, 23.274], [4.195, 0.811, 21.749], [6.012, 7.032, 18.761], [7.696, 7.5, 23.275], [2.444, 4.652, 21.264], [2.445, 8.648, 22.848], [7.562, 7.447, 14.888], [4.12, 0.823, 19.563], [0.694, 6.062, 21.746], [5.946, 8.648, 22.849], [0.694, 0.812, 21.748], [2.445, 7.178, 21.456], [4.195, 9.942, 23.224], [8.576, 4.836, 14.912], [7.884, 6.992, 19.754], [2.556, 4.88, 19.092], [2.359, 9.66, 18.082], [7.694, 0.812, 21.749], [4.194, 6.063, 21.747], [5.949, 0.031, 18.995], [-0.037, 2.603, 14.971], [0.982, 0.098, 14.794], [3.023, 5.217, 15.862], [0.729, 5.074, 14.149], [6.059, 3.655, 18.605], [6.974, 2.943, 12.404], [6.465, 1.77, 16.299], [0.076, 7.846, 15.198], [9.128, 6.085, 13.509], [1.868, 3.87, 13.376], [3.074, 4.92, 12.604], [8.705, 4.977, 11.857], [2.093, 3.151, 18.434], [0.19, 5.048, 16.851], [2.508, 2.743, 14.575], [4.57, 5.843, 12.583], [0.609, 8.304, 19.724], [7.136, 8.67, 17.999], [10.091, 4.257, 15.396], [1.575, 1.609, 15.593], [5.563, 0.467, 17.044], [9.491, 1.045, 15.536]]}, "run_times": ["melt and quench of 2 cells with the learned potential PET-MAD, 64 runs (166 atoms): 1,960 to 6,501 s each on 4 vCPUs (AMD EPYC, Intel Xeon).", "r²SCAN relaxation, 128 runs (166 atoms): 92 to 930 s each on 16 vCPUs (AMD EPYC, Intel Xeon).", "HSE06 single point, 4 runs (166 atoms): 463 to 975 s each on 16 vCPUs (AMD EPYC, Intel Xeon)."]}